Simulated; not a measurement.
{"formula": "Ta2O5", "space_group": "C2/c", "property": "a dopant's or impurity's charge states, levels and formation energy", "of": {"defect": "La on Ta's site"}, "series": ["Guests on Ta's site in Ta2O5 (C2/c)", "La on Ta's site in different crystals"], "results": {"r²SCAN": {"method": {"name": "r²SCAN supercell at one k-point, searched from several starting structures in PBEsol, corrected for its size, and set against HSE06's band edges, with the energies of the states that are stable or nearly so from a larger supercell of 168 atoms", "program": "VASP 6.6.1 for the supercells and the alignment of the band edges, and our DFT code for the host's permittivities, gap in HSE06 and competing phases, with our own scripts for the search, the relaxations and the size correction", "known_error": "As it's run here, against 16 measured levels of s and p elements on a site (12 in Si or Ge), this method was 0.09 eV off on average, or 7% of the gap (34% at worst), where guessing mid-gap is 31% off. That passed our mark. It gave no value for 2 more. The tests of the method as it's run here weren't blind: the calculation, and our rules for which values count, were refined after results on those cases had been seen, though nothing was fitted to them. Formation energies were checked only for 8 interstitial 3d metals in Si, and were 0.43 eV (16%) from measured ones on average, and mostly too low.", "formation_energies": "They are VASP's, all raised by 0.10 eV, which is our DFT code's difference from it on single points at a charge of −2, each with its own elements. That is because VASP's PAW files here are lighter. At a charge of +4 the shifted energy still lies about 0.13 eV above our DFT code's."}, "values": {"host_band_gap_in_HSE06_eV": 4.74, "stable_charges": [2, 0, -2], "further_charges_may_be_stable": true, "transition_levels": [{"charges": "+2/0", "above_valence_band_eV": 1.15, "below_conduction_band_eV": 3.59}, {"charges": "0/-2", "above_valence_band_eV": 1.59, "below_conduction_band_eV": 3.15}], "formation_energy_with_fermi_level_at_valence_band_top_eV": {"+2": 2.85, "+1": 4.26, "0": 5.14, "-1": 7.07, "-2": 8.32}, "formation_energy_with_fermi_level_in_mid_gap_eV": 3.58, "growth_for_these_energies": {"favours_the_defect": "most", "chemical_potentials_from_elements_at_0_K_eV": {"La": -9.36, "Ta": -8.07}, "in_equilibrium_with": ["O₂ gas at 1000 K and 1 bar", "solid LaTa₇O₁₉ from the Materials Project"]}}, "bader_charges": {"method": "Bader's partition of r²SCAN's density in our DFT code, on VASP's structures and spins, in units of e. They are usually much smaller than formal charges.", "by_the_cell's_charge": {"+4": {"guest": 2.27, "atom_that_it_replaces": 3.05, "nearest_neighbours": [{"element": "O", "count": 4, "mean_charge": -1.07, "in_the_perfect_crystal": -1.24}]}, "+2": {"atom_that_it_replaces": 3.05, "nearest_neighbours": [{"element": "O", "count": 5, "mean_charge": -1.2, "in_the_perfect_crystal": -1.25}]}, "0": {"atom_that_it_replaces": 3.05, "nearest_neighbours": [{"element": "O", "count": 6, "mean_charge": -1.12, "in_the_perfect_crystal": -1.23}]}, "−2": {"guest": 2.2, "atom_that_it_replaces": 3.05, "nearest_neighbours": [{"element": "O", "count": 6, "mean_charge": -1.22, "in_the_perfect_crystal": -1.23}]}}}, "second_code": {"method": "Our DFT code repeated the stable states in r²SCAN as single points on VASP's structures and spins, with its own PAW files and its own energies of the elements. It then searched each for a lower electronic state, with the spin free and the atoms held. The structures, the band edges, any change in a larger supercell and any hydrogen-like estimate are taken from the first calculation, so those aren't checked.", "levels_above_valence_band": {"(+2/0)": {"VASP_eV": 1.15, "dft_eV": 1.17, "difference_as_percent_of_the_gap": 0.5}, "(0/−2)": {"VASP_eV": 1.59, "dft_eV": 1.6, "difference_as_percent_of_the_gap": 0.3}}, "formation_energy_from_the_elements_in_mid_gap": {"VASP_eV": 2.19, "dft_eV": 2.29, "difference_as_percent": 4.6}, "search_by_charge": {"+4": "It found no state more than 0.05 eV lower.", "+2": "It found no state more than 0.05 eV lower.", "0": "It found no state more than 0.05 eV lower.", "−2": "It found no state more than 0.05 eV lower."}}}, "HSE06": {"method": {"name": "HSE06 supercell at one k-point, with the atoms relaxed from where r²SCAN left them after a search in PBEsol, and corrected for its size, with r²SCAN's changes of energy in a larger supercell of 168 atoms", "program": "Our DFT code, after the semilocal runs in VASP 6.6.1, with our own scripts for the search, the relaxations and the size correction", "known_error": "As it's run here, against 18 measured levels of s and p elements on a site (13 in Si or Ge), this method was 0.08 eV off on average, or 9% of the gap (36% at worst), and mostly too high, where guessing mid-gap is 32% off. That passed our mark. The tests of the method as it's run here weren't blind: the calculation, and our rules for which values count, were refined after results on those cases had been seen, though nothing was fitted to them."}, "values": {"host_band_gap_eV": 4.75, "stable_charges": [2, 0, -2], "further_charges_may_be_stable": true, "transition_levels": [{"charges": "+2/0", "above_valence_band_eV": 1.26, "below_conduction_band_eV": 3.49}, {"charges": "0/-2", "above_valence_band_eV": 1.69, "below_conduction_band_eV": 3.06}]}}, "DD-RSH-CAM": {"method": {"name": "DD-RSH-CAM supercell at one k-point, with the atoms relaxed from where r²SCAN left them after a search in PBEsol, and corrected for its size, with r²SCAN's changes of energy in a larger supercell of 168 atoms", "program": "Our DFT code, after the semilocal runs in VASP 6.6.1, with our own scripts for the search, the relaxations and the size correction", "known_error": "As it's run here, against 16 measured levels of s and p elements on a site (13 in Si or Ge), this method was 0.10 eV off on average, or 10% of the gap (42% at worst), and mostly too high, where guessing mid-gap is 31% off. That passed our mark. It gave no value for 2 more. The tests of the method as it's run here weren't blind: the calculation, and our rules for which values count, were refined after results on those cases had been seen, though nothing was fitted to them."}, "values": {"host_band_gap_eV": 5.64, "stable_charges": [4, 3, 2, 0, -2], "transition_levels": [{"charges": "+4/+3", "above_valence_band_eV": 1.23, "below_conduction_band_eV": 4.41}, {"charges": "+3/+2", "above_valence_band_eV": 1.57, "below_conduction_band_eV": 4.07}, {"charges": "+2/0", "above_valence_band_eV": 1.89, "below_conduction_band_eV": 3.75}, {"charges": "0/-2", "above_valence_band_eV": 2.32, "below_conduction_band_eV": 3.33}], "further_charges_may_be_stable": true}}}, "formation_energy_from_the_elements_in_mid_gap": {"about": "The guest comes from its element at 0 K, and any atom that it replaces returns to its own, so no compound limits their chemical potentials. The Fermi level is in the middle of HSE06's gap, and each method has its own lowest charge there. The elements have r²SCAN's structures and magnetic orders in each method, but for weak moments and moves worth under 0.05 eV, and any change that r²SCAN found in a larger supercell is added in each. Unless it's noted otherwise, the r²SCAN and rev-vdW-DF2 values are VASP's, shifted by our DFT code's difference from it on single points in r²SCAN. The HSE06 value comes from the same code and supercells as its levels, with no dispersion forces. The rev-vdW-DF2 value comes from single points in VASP on r²SCAN's structures and spins, at each charge within 0.5 eV of the lowest in r²SCAN. HSE06's and rev-vdW-DF2's formation energies haven't been checked against measurements. HSE06's value rests on elemental La and Ta, and a hybrid is poorly suited to a metal with partly filled d bands.", "r²SCAN": {"program": "VASP, shifted towards our DFT code", "charge": -2, "energy_eV": 2.29}, "HSE06": {"program": "our DFT code", "charge": -2, "energy_eV": 2.36, "by_charge_with_fermi_level_at_valence_band_top_eV": {"+2": 1.22, "0": 3.73, "−2": 7.11}}, "rev-vdW-DF2": {"program": "VASP, shifted towards our DFT code", "charge": -2, "energy_eV": 2.15}, "agreement": {"on_the_sign": "they agree", "spread_eV": 0.21, "spread_as_percent_of_the_mean_size": 9}}, "explaining_quantities": {"about": "These are for the first supercell, and the charges that came out stable, except those whose energy is only an estimate. Each functional relaxes from the last one's structure, and stops once it's predicted to gain under 8 meV more (16 in r²SCAN, after its first step), so distances may be a few hundredths of an Å off its own minimum, or still the last one's. One k-point can split bonds that should be equal, by as much as 6% for a soft centre in a narrow gap, and so a splitting of that size doesn't show a real distortion. A guest's move off its site may be false too. Orbitals are Kohn–Sham ones at the supercell's one k-point, which misses the band edges, and count from that functional's own valence-band top with no correction for the cell's charge, so they aren't transition levels. The nearest atoms needn't all be bonded.", "host_band_edges_on_r²SCAN's_structure_with_the_mean_potentials_aligned": {"r²SCAN": {"valence_band_top_eV": 0.0, "conduction_band_bottom_eV": 3.63}, "HSE06": {"valence_band_top_eV": -0.72, "conduction_band_bottom_eV": 4.02}}, "host_static_permittivity_in_r²SCAN_principal_values": [20.1, 29.1, 47.3], "r²SCAN": {"moments_and_shares": "within VASP's atomic spheres", "nearest_atoms_of_the_replaced_atom_Å": {"O": [1.84, 1.91, 1.99, 1.99, 2.13, 2.16]}, "by_charge": {"+4": {"is_settled": false, "nearest_atoms_Å": {"O": [2.38, 2.49, 2.78, 2.91]}, "guest_off_its_site_Å": 0.58, "largest_move_of_a_host_atom_Å": 1.59, "the_cell's_moment_μB": 0, "highest_filled_orbital": {"eV": 0.4, "percent_on_the_guest": 2}, "lowest_empty_orbital": {"eV": 3.06, "percent_on_the_guest": 2}}, "+2": {"nearest_atoms_Å": {"O": [2.26, 2.32, 2.48, 2.69]}, "guest_off_its_site_Å": 0.48, "largest_move_of_a_host_atom_Å": 1.89, "the_cell's_moment_μB": 0, "highest_filled_orbital": {"eV": -0.05, "percent_on_the_guest": 0}, "lowest_empty_orbital": {"eV": 3.46, "percent_on_the_guest": 2}}, "0": {"nearest_atoms_Å": {"O": [2.26, 2.27, 2.31, 2.44, 2.49, 2.67]}, "guest_off_its_site_Å": 0.46, "largest_move_of_a_host_atom_Å": 1.16, "the_cell's_moment_μB": 0, "highest_filled_orbital": {"eV": 0.3, "percent_on_the_guest": 1}, "lowest_empty_orbital": {"eV": 3.72, "percent_on_the_guest": 1}}, "-2": {"nearest_atoms_Å": {"O": [2.2, 2.29, 2.31, 2.48, 2.53]}, "guest_off_its_site_Å": 0.25, "largest_move_of_a_host_atom_Å": 0.56, "the_cell's_moment_μB": 0, "highest_filled_orbital": {"eV": 0.04, "percent_on_the_guest": 3}, "lowest_empty_orbital": {"eV": 3.74, "percent_on_the_guest": 0}}}}, "HSE06": {"moments_and_shares": "Hirshfeld's and Voronoi's, in our DFT code", "nearest_atoms_of_the_replaced_atom_Å": {"O": [1.83, 1.91, 1.98, 1.99, 2.12, 2.15]}, "by_charge": {"+4": {"is_settled": false, "nearest_atoms_Å": {"O": [2.39, 2.5, 2.79, 2.91]}, "guest_off_its_site_Å": 0.58, "largest_move_of_a_host_atom_Å": 1.59, "the_cell's_moment_μB": 0, "highest_filled_orbital": {"eV": 0.4, "percent_on_the_guest": 1}, "lowest_empty_orbital": {"eV": 4.78, "percent_on_the_guest": 1}}, "+2": {"nearest_atoms_Å": {"O": [2.32, 2.48, 2.67, 2.99]}, "guest_off_its_site_Å": 0.45, "largest_move_of_a_host_atom_Å": 1.92, "the_cell's_moment_μB": 0, "highest_filled_orbital": {"eV": -0.05, "percent_on_the_guest": 0}, "lowest_empty_orbital": {"eV": 4.9, "percent_on_the_guest": 0}}, "0": {"nearest_atoms_Å": {"O": [2.27, 2.31, 2.44, 2.5, 2.66]}, "guest_off_its_site_Å": 0.45, "largest_move_of_a_host_atom_Å": 1.16, "the_cell's_moment_μB": 0, "highest_filled_orbital": {"eV": 0.27, "percent_on_the_guest": 1}, "lowest_empty_orbital": {"eV": 4.89, "percent_on_the_guest": 0}}, "-2": {"nearest_atoms_Å": {"O": [2.19, 2.28, 2.32, 2.46, 2.53]}, "guest_off_its_site_Å": 0.24, "largest_move_of_a_host_atom_Å": 0.57, "the_cell's_moment_μB": 0, "highest_filled_orbital": {"eV": 0.05, "percent_on_the_guest": 2}, "lowest_empty_orbital": {"eV": 4.89, "percent_on_the_guest": 0}}}}, "DD-RSH-CAM": {"moments_and_shares": "Hirshfeld's and Voronoi's, in our DFT code", "nearest_atoms_of_the_replaced_atom_Å": {"O": [1.82, 1.9, 1.98, 1.99, 2.12, 2.14]}, "by_charge": {"+4": {"nearest_atoms_Å": {"O": [2.22, 2.22, 2.39, 2.51, 2.78, 2.93]}, "guest_off_its_site_Å": 0.57, "largest_move_of_a_host_atom_Å": 1.59, "the_cell's_moment_μB": 0, "highest_filled_orbital": {"eV": 0.34, "percent_on_the_guest": 1}, "lowest_empty_orbital": {"eV": 5.74, "percent_on_the_guest": 1}}, "+3": {"nearest_atoms_Å": {"O": [2.26, 2.33, 2.54, 2.7]}, "guest_off_its_site_Å": 0.53, "largest_move_of_a_host_atom_Å": 1.96, "the_cell's_moment_μB": 1, "moment_on_the_guest_μB": 0.0, "highest_filled_orbital": {"eV": -0.09, "percent_on_the_guest": 0}, "lowest_empty_orbital": {"eV": 4.01, "percent_on_the_guest": 0}}, "+2": {"nearest_atoms_Å": {"O": [2.32, 2.49, 2.64, 3.02]}, "guest_off_its_site_Å": 0.42, "largest_move_of_a_host_atom_Å": 1.94, "the_cell's_moment_μB": 0, "highest_filled_orbital": {"eV": -0.06, "percent_on_the_guest": 0}, "lowest_empty_orbital": {"eV": 5.8, "percent_on_the_guest": 0}}, "0": {"nearest_atoms_Å": {"O": [2.26, 2.31, 2.45, 2.51]}, "guest_off_its_site_Å": 0.44, "largest_move_of_a_host_atom_Å": 1.17, "the_cell's_moment_μB": 0, "highest_filled_orbital": {"eV": 0.21, "percent_on_the_guest": 1}, "lowest_empty_orbital": {"eV": 5.79, "percent_on_the_guest": 0}}, "-2": {"nearest_atoms_Å": {"O": [2.19, 2.22, 2.28, 2.32, 2.46, 2.55]}, "guest_off_its_site_Å": 0.25, "largest_move_of_a_host_atom_Å": 0.58, "the_cell's_moment_μB": 0, "highest_filled_orbital": {"eV": 0.0, "percent_on_the_guest": 2}, "lowest_empty_orbital": {"eV": 5.78, "percent_on_the_guest": 0}}}}}, "structure": {"host": {"relaxed_in": "r²SCAN", "relaxed_by": "our DFT code", "cell": {"a": 12.823, "b": 4.867, "c": 5.535, "beta": 103.8}, "sites": [["Ta", "8f", 0.1403, 0.2463, 0.2657], ["O", "4e", 0, 0.1033, 0.25], ["O", "8f", 0.1103, 0.4453, 0.9752], ["O", "8f", 0.2049, 0.0705, 0.6276]], "starting_structure": "a calculated one from the Open Quantum Materials Database"}, "defect_in_r²SCAN": {"supercell_vectors_Å": [[6.411, -7.301, 0.028], [-7.755, -2.434, 5.341], [-5.068, -7.301, -5.397]], "the_16_nearest_atoms_from_the_guest_by_charge_Å": {"+4, not settled": [["O", -1.9, -1.04, 0.54], ["O", 1.18, -1.87, -0.38], ["O", -0.02, 0.88, -2.21], ["O", 1.93, 0.93, 1.26], ["O", 0.16, -0.69, 2.69], ["O", -0.92, -1.77, -2.13], ["O", -2.53, 1.28, -0.73], ["O", -0.9, 0.33, 2.83], ["O", 0.92, 3.06, -0.11], ["O", 2.46, 1.47, -1.47], ["Ta", -3.47, -0.16, 0.38], ["Ta", 0.83, 2.75, -2.01], ["O", 1.79, -1.0, -2.89], ["Ta", 0.83, -2.66, -2.23], ["O", 2.68, -1.55, 1.94], ["O", -0.52, -3.37, 1.56]], "+2": [["O", -0.67, 1.51, 1.52], ["O", -1.91, -1.14, 0.42], ["O", 1.24, -1.91, -0.43], ["O", 2.07, 0.8, 1.11], ["O", 0.46, -1.01, 2.45], ["O", -2.55, 1.21, -0.87], ["O", -0.45, 0.52, -2.92], ["O", -0.95, -1.83, -2.24], ["O", 2.33, 1.32, -1.61], ["O", 1.03, 3.08, -0.3], ["Ta", -3.45, -0.23, 0.22], ["Ta", 0.8, -2.6, -2.27], ["Ta", 0.92, 2.66, -2.19], ["O", 1.77, -1.02, -3.0], ["Ta", 2.25, -0.15, 2.92], ["Ta", 3.05, 2.26, 0.32]], "0": [["O", -1.92, -1.1, 0.42], ["O", -0.67, 1.54, 1.52], ["O", 1.27, -1.88, -0.44], ["O", 0.11, 0.78, -2.31], ["O", 2.09, 0.83, 1.08], ["O", 0.47, -0.98, 2.44], ["O", -2.54, 1.26, -0.87], ["O", -0.92, -1.8, -2.25], ["O", 1.03, 3.07, -0.26], ["O", 2.57, 1.45, -1.61], ["Ta", -3.46, -0.18, 0.26], ["Ta", 0.86, 2.67, -2.14], ["Ta", 0.85, -2.59, -2.29], ["Ta", 2.26, -0.12, 2.9], ["O", 1.86, -1.03, -3.01], ["O", -0.52, -3.46, 1.49]], "-2": [["O", 0.12, 1.03, -1.94], ["O", -2.0, -1.0, 0.0], ["O", -0.58, 1.83, 1.24], ["O", 1.39, -1.68, -0.76], ["O", 0.57, -0.8, 2.28], ["O", 2.16, 1.03, 0.8], ["O", -0.85, -1.62, -2.59], ["O", -2.6, 1.52, -1.17], ["O", -0.42, -3.21, 1.18], ["Ta", -3.45, 0.06, -0.08], ["Ta", 2.35, 0.12, 2.65], ["Ta", 0.93, -2.36, -2.59], ["O", 1.21, 3.35, -0.65], ["O", 3.04, -1.4, 1.51], ["Ta", -0.46, -2.35, 2.82], ["Ta", 0.83, 2.53, -2.64]]}}}, "notes": {"on all the methods": ["Charges from +4 to −2 were calculated, in a supercell of 70 atoms whose images lie 9.7 Å apart. There, at one mean-value k-point, away from Γ, VASP relaxed 153 defect structures with PBEsol, and then, with r²SCAN, the best at each charge that the defect held. A relaxation stops, often at its first step in the second functional, once it is predicted to gain under 4 meV more in the first or 8 meV in the second (16 after its first step), and that gain is counted. One that runs out of steps may have up to 50 meV left. The size correction (after Kumagai and Oba) uses a static permittivity of 20 to 47 by axis. Of the structures in PBEsol, 64 began from random distortions, at charges of +4, +2, +1, 0, −1 and −2, and 30 of these came to no usable end. Where PBEsol left other forms near the best there, the lowest few were relaxed in r²SCAN too. Last, four in PBEsol began from the best structure of a nearby charge. That stage found no clearly lower state that is counted. Since the first supercell's size can decide between close structures, one more of them, at a charge of +4, was relaxed in r²SCAN in a larger one too. No clearly lower state came of that.", "This La has no valence electron left to give once the defect's charge is −2, so at 0, +2 and +4 the further holes are on the host's atoms.", "Only the nearest neighbours are listed, so longer bonds may be left out.", "Every value leaves out spin–orbit coupling, which in r²SCAN narrows the host's gap by 0.03 eV (1%).", "The host was relaxed with its symmetry kept. On a coarser k-mesh that both codes took, VASP's gap with the supercell's PAW files differs from our DFT code's in HSE06 by −0.093 eV (−2.0%), and in DD-RSH-CAM by −0.162 eV (−2.9%). The conduction-band bottom is set by our DFT code's gap, so depths below it from VASP's cells would change by as much against VASP's own.", "DD-RSH-CAM's share of exact exchange comes from the electronic permittivity in r²SCAN, and wasn't made self-consistent. Fitted to the screening in the random-phase approximation on r²SCAN's bands, its inverse range is 1.43 Å⁻¹.", "The search can still miss a lower structure. In 91 settled defects of a random sample, twelve further random starting structures at each charge that they held lowered the least energy at some Fermi level by over 0.1 eV in 11, in r²SCAN's first supercell. The median of those falls was 0.4 eV (17% of the gap), and the largest 1.9 eV. Counting unstable charges too, 27 of 424 states fell by over 0.1 eV. This record's values include no such further random structures.", "To scale any error here, 0.1 eV is 2.1% of this crystal's gap in HSE06. The tests and other runs of ours that the methods' notes cite mostly used earlier builds of the programs."], "on r²SCAN": ["Aligned by the mean electrostatic potential, HSE06's valence-band top lies 0.72 eV below r²SCAN's, and its conduction-band bottom 0.39 eV above r²SCAN's, whose gap is 3.63 eV with the supercell's settings. Unless it is said below, a deep level stays put while those edges move, so its depth changes by that edge's shift.", "With r²SCAN, VASP also relaxed the states that are stable or nearly so in a larger supercell, of 168 atoms whose images lie 12.8 Å apart, and corrected them likewise. That changed their energies by +0.52 eV at +4, +0.36 eV at +3, +0.37 eV at +2, +0.10 eV at +1, +0.12 eV at 0, +0.02 eV at −1 and +0.03 eV at −2. The results include those changes, while the structures and the relaxation that follows a capture are the first cell's. Any other charge takes the change of the nearest one that was repeated. Counting from the valence-band top, the first cell alone gave (+4/+2) at 0.69 eV; (+2/0) at 1.27 eV; (0/−2) at 1.63 eV. Not all of that is settled. A still larger cell might move (+2/0) by up to as much again, either way.", "The level (+2/0) takes more than one electron at once (negative U), and there the charge +1 lies 0.26 eV higher. The level (0/−2) takes more than one electron at once (negative U), and there the charge −1 lies 0.34 eV higher.", "At a charge of −2, it has 6 O at 2.20 to 2.53 Å, where Ta had 6 O at 1.84 to 2.15 Å. At a charge of 0, it has 6 O at 2.26 to 2.67 Å, where Ta had 6 O at 1.84 to 2.15 Å, and lies 0.5 Å off the site, and one O atom has moved 1.2 Å away from the defect's site, and two O have formed a bond of 1.49 Å.", "At a charge of 0 the defect can capture an electron from the conduction-band bottom, which frees 2.81 eV. Its luminescence isn't settled, since with the atoms held the charge of −1 didn't stay on the defect, so these numbers are only for information. Of that relaxation, 0.18 eV is the correction for the cell's size, mostly for the ions' polarisation beyond it. The motion and its forces are only those within the cell. That makes the band 0.38 eV wide at half its height in the cold, and 0.88 eV at 300 K. The two states' parabolas cross 0.00 eV up, which is the classical barrier to capture without light. Any error in HSE06's gap passes into these energies. This capture is at the level (0/−1), 1.93 eV above the valence-band top and 2.81 eV below the conduction-band bottom. That isn't among the levels above, since the state at a charge of −1 misses being stable by 0.34 eV where it comes nearest.", "At a charge of 0 at least one starting structure didn't settle, or moved atoms too far out for this cell, and is left out. Where La has a partly filled d or f shell, its levels are less sure, since r²SCAN misplaces such a shell.", "At a charge of +4, some of the holes are in a bond between the host's own O atoms. In r²SCAN the lowest such bond that we found in the perfect crystal, calculated likewise, has its own level (+2/0) 0.56 eV above the valence-band top. The defect's state in r²SCAN lies only 0.09 eV lower than it would with such holes in such bonds far away, so they are taken as the host's, and that method counts no charge from +4 up. Whether a charge more positive than +2 is stable isn't known, since that turns on an energy that this method can't give.", "These numbers aren't settled, and are only for information. With the Fermi level at the valence-band top, the formation energy came out at 1.63 eV at a charge of +4 and 2.96 eV at +3. Counted from the valence-band top, the runs put the level (+4/+2) at 0.61 eV.", "O₂ is taken as no richer than at 1000 K and 1 bar, and all else is at 0 K. With the Fermi level less than 0.58 eV below the conduction-band bottom its energy is below zero, so it would form until it had pushed the Fermi level back.", "The supercell's shape and volume were held, and the strain around this La reaches its images, so the formation energies may be too high or too low.", "In such a compound of Ta, HSE06's gap may be too wide as well as too narrow, and the levels' depths err with it. The edges' error also passes into the formation energies of charged states, and of those with a shallow or localised carrier.", "At a charge of +2, some of the holes are in a bond between the host's own O atoms. In r²SCAN the lowest such bond that we found in the perfect crystal, calculated likewise, has its own level (+2/0) 0.56 eV above the valence-band top. To move two of the defect's holes into one far away would cost 1.17 eV at +2. The perfect crystal wasn't tried with several such bonds, which may attract each other, so a level at which a second one forms may still be the host's.", "The chemical potentials rest on energies at 0 K in r²SCAN, by our DFT code, of the elements, the host and any competing phases, each relaxed within its symmetry and searched for lower magnetic states in small cells. Those phases were picked from lists of known and predicted crystals by earlier calculations and learned potentials' estimates, so one may have been missed. Unmeasured cells that seem to be only the host with a little of the guest weren't counted."], "on HSE06": ["Our DFT code then relaxed the perfect cell and eight of the defect's structures in HSE06, on the same lattice. The perfect cell's atoms moved by up to 0.04 Å, which gained 0.10 eV, and the defect's structures were given the same moves beforehand. The valence-band top and the gap of 4.75 eV are HSE06's by our DFT code for the crystal's own cell, whose atoms were relaxed likewise, but on a k-mesh and with its symmetry kept. That widened the gap by 0.01 eV.", "At a charge of +4, some of the holes are in a bond between the host's own O atoms. In HSE06 the lowest such bond that we found in the perfect crystal, calculated likewise, has its own level (+2/0) 0.67 eV above the valence-band top. The defect's state in HSE06 lies only 0.13 eV lower than it would with such holes in such bonds far away, so they are taken as the host's, and that method counts no charge from +4 up. Whether a charge more positive than +2 is stable isn't known.", "At each structure's end our DFT code searched for a lower electronic state, with the net spin free. The atoms were held in that search, so it can miss a state that is lower only once they have moved. For the states that count it found none more than 0.03 eV lower.", "With r²SCAN, VASP also relaxed the states that are stable or nearly so in a larger supercell, of 168 atoms whose images lie 12.8 Å apart, and corrected them likewise. That changed their energies by +0.52 eV at +4, +0.36 eV at +3, +0.37 eV at +2, +0.10 eV at +1, +0.12 eV at 0, +0.02 eV at −1 and +0.03 eV at −2. HSE06 wasn't run in that cell, and its energies at those charges are given the same changes. A still larger cell might move a level by up to as much again, either way. Any other charge takes the change of the nearest one that was repeated.", "As the Fermi level rises through the gap, the defect's charge seems to go from +4 to +2, then 0, then −2. (+4/+2) isn't settled, and came out 0.74 eV above the valence-band top and 4.01 eV below the conduction-band bottom. It takes more than one electron at once, but there the charge +3 lies 0.04 eV higher, so near that a negative U isn't shown. (+2/0) lies 1.26 eV above the valence-band top and 3.49 eV below the conduction-band bottom. It takes more than one electron at once (negative U), and there the charge +1 lies 0.35 eV higher. (0/−2) lies 1.69 eV above the valence-band top and 3.06 eV below the conduction-band bottom. It takes more than one electron at once (negative U), and there the charge −1 lies 0.52 eV higher.", "Counting from the valence-band top, the study from r²SCAN's energies, in HSE06's gap of 4.74 eV on r²SCAN's structure, has (+4/+2) at 0.61 eV; (+2/0) at 1.15 eV; (0/−2) at 1.59 eV. Not all of that study's levels are settled.", "At a charge of −2, it has 6 O at 2.19 to 2.53 Å, where Ta had 6 O at 1.83 to 2.15 Å.", "The defect's own relaxation in HSE06 gained 0.16 eV at +4, 0.76 eV at +3, 0.16 eV at +2, 0.22 eV at +1, 0.05 eV at 0, 0.02 eV at −1 and 0.01 eV at −2.", "The following capture's numbers are only for information, and aren't settled, since one of its two states isn't counted as stable. At a charge of +2 the defect can capture an electron from the conduction-band bottom, which frees 3.14 eV. Its luminescence isn't settled, since with the atoms held the charge of +1 didn't stay on the defect, so these numbers are only for information. Of that relaxation, 0.18 eV is the correction for the cell's size, mostly for the ions' polarisation beyond it. The motion and its forces are only those within the cell. That makes the band 0.39 eV wide at half its height in the cold, and 0.92 eV at 300 K. The two states' parabolas cross 0.00 eV up, which is the classical barrier to capture without light. Any error in HSE06's gap passes into these energies. This capture is at the level (+2/+1), 1.61 eV above the valence-band top and 3.14 eV below the conduction-band bottom. That isn't among the levels above, since the state at a charge of +1 misses being stable by 0.35 eV where it comes nearest.", "At a charge of 0 at least one starting structure didn't settle, or moved atoms too far out for this cell, and is left out. Where La has a partly filled d or f shell, its levels are less sure, since its starting structures and spins come from semilocal functionals, and a hybrid too can misplace such a shell.", "In such a compound of Ta, HSE06's gap may be too wide as well as too narrow, and the levels' depths err with it.", "At a charge of +2, some of the holes are in a bond between the host's own O atoms. In HSE06 the lowest such bond that we found in the perfect crystal, calculated likewise, has its own level (+2/0) 0.67 eV above the valence-band top. To move two of the defect's holes into one far away would cost 1.17 eV at +2. The perfect crystal wasn't tried with several such bonds, which may attract each other, so a level at which a second one forms may still be the host's."], "on DD-RSH-CAM": ["Our DFT code then relaxed the perfect cell and eight of the defect's structures in DD-RSH-CAM, on the same lattice. The perfect cell's atoms moved by up to 0.07 Å, which gained 0.39 eV, and the defect's structures were given the same moves beforehand. The valence-band top and the gap of 5.64 eV are DD-RSH-CAM's by our DFT code for the crystal's own cell, whose atoms were relaxed likewise, but on a k-mesh and with its symmetry kept. That widened the gap by 0.02 eV. DD-RSH-CAM's share of exact exchange falls from 100% at short range to 19% at long range, which is the inverse of the crystal's electronic permittivity, and is half way between at 0.3 Å. Where a band edge is made of d levels whose shell isn't full, DD-RSH-CAM's gap can be far too wide: by 1 to 3 eV in the monoxides from MnO to NiO (Liu et al., 2020, J. Phys.: Condens. Matter 32, 015502). In our tests it is 0.7 eV too wide in TiO₂, whose shell is empty, and in LiCoO₂, whose cobalt has no moment, it is 6.5 eV where HSE06 gives 4.2.", "At each structure's end our DFT code searched for a lower electronic state, with the net spin free. The atoms were held in that search, so it can miss a state that is lower only once they have moved. For the states that count it found none more than 0.03 eV lower.", "With r²SCAN, VASP also relaxed the states that are stable or nearly so in a larger supercell, of 168 atoms whose images lie 12.8 Å apart, and corrected them likewise. That changed their energies by +0.52 eV at +4, +0.36 eV at +3, +0.37 eV at +2, +0.10 eV at +1, +0.12 eV at 0, +0.02 eV at −1 and +0.03 eV at −2. DD-RSH-CAM wasn't run in that cell, and its energies at those charges are given the same changes. A still larger cell might move a level by up to as much again, either way. Any other charge takes the change of the nearest one that was repeated.", "As the Fermi level rises through the gap, the defect's charge goes from +4 to +3, then +2, then 0, then −2. (+4/+3) lies 1.23 eV above the valence-band top and 4.41 eV below the conduction-band bottom. (+3/+2) lies 1.57 eV above the valence-band top and 4.07 eV below the conduction-band bottom. (+2/0) lies 1.89 eV above the valence-band top and 3.75 eV below the conduction-band bottom. It takes more than one electron at once (negative U), and there the charge +1 lies 0.28 eV higher. (0/−2) lies 2.32 eV above the valence-band top and 3.33 eV below the conduction-band bottom. It takes more than one electron at once (negative U), and there the charge −1 lies 0.45 eV higher.", "Counting from the valence-band top, the study from r²SCAN's energies, in HSE06's gap of 4.7 eV, has (+4/+2) at 0.61 eV; (+2/0) at 1.15 eV; (0/−2) at 1.59 eV. That puts (+4/+2) 4.13 eV, (+2/0) 3.59 eV and (0/−2) 3.15 eV below HSE06's conduction-band bottom. Not all of that study's levels are settled.", "At a charge of −2, it has 6 O at 2.19 to 2.55 Å, where Ta had 6 O at 1.82 to 2.14 Å. At a charge of +4, it has 4 O at 2.22 to 2.51 Å, where Ta had 6 O at 1.82 to 2.14 Å (of which 2 O are now 2.78 to 3.02 Å away), and lies 0.6 Å off the site, and 2 O atoms have moved 1.2 to 1.6 Å off their sites, and two O have formed a bond of 1.39 Å.", "The defect's own relaxation in DD-RSH-CAM gained 0.29 eV at +4, 1.27 eV at +3, 0.40 eV at +2, 0.53 eV at +1, 0.09 eV at 0, 0.04 eV at −1 and 0.03 eV at −2.", "The following capture's numbers are only for information, and aren't settled, since one of its two states isn't counted as stable. At a charge of 0 the defect can capture an electron from the conduction-band bottom, which frees 2.88 eV. Its luminescence isn't settled, since with the atoms held the charge of −1 didn't stay on the defect, so these numbers are only for information. Of that relaxation, 0.17 eV is the correction for the cell's size, mostly for the ions' polarisation beyond it. The motion and its forces are only those within the cell. That makes the band 0.37 eV wide at half its height in the cold, and 0.90 eV at 300 K. The two states' parabolas cross 0.00 eV up, which is the classical barrier to capture without light. Any error in DD-RSH-CAM's gap passes into these energies. That isn't among the levels above, since the state at a charge of −1 misses being stable by 0.45 eV where it comes nearest.", "At a charge of 0 at least one starting structure didn't settle, or moved atoms too far out for this cell, and is left out. Where La has a partly filled d or f shell, its levels are less sure, since its starting structures and spins come from semilocal functionals, and a hybrid too can misplace such a shell.", "In the study in r²SCAN, the last hole at a charge of +3 is bound hardly more deeply, if at all, than one that traps itself in the perfect crystal, which gains 0.50 eV with its self-interaction avoided. So it may belong or pass to the host, and that charge may not be stable.", "The search didn't go past a charge of +4, at which two O are bonded to each other. Such a state can often take a further hole, so a higher charge may be stable.", "The search can miss holes that are trapped on separate anions, and the hybrid was given a further start for them only where its notes say so, on one choice of atoms. So a state with several holes may lie lower than any here, by some tenths of an eV or more, which would move or add levels on the valence band's side.", "At a charge of +4, +3 or +2, some of the holes are in a bond between the host's own O atoms. In DD-RSH-CAM the lowest such bond that we found in the perfect crystal, calculated likewise, has its own level (+2/0) 1.27 eV above the valence-band top. To move two of the defect's holes into one far away would cost 0.26 eV at +4, 1.19 eV at +3 and 1.24 eV at +2. The perfect crystal wasn't tried with several such bonds, which may attract each other, so a level at which a second one forms may still be the host's."]}, "run_times": ["HSE06 single point, with a search for lower states, in our DFT code, 2 runs (70 atoms): 444 to 783 s each on 8 vCPUs (AMD EPYC).", "HSE06 relaxation, with a search for lower states, in our DFT code (70 atoms): 16 s on one H200.", "HSE06 band edges of the host in our DFT code (14 atoms): 24 s on 16 vCPUs (AMD EPYC).", "HSE06 relaxation of the host's own cell in our DFT code (14 atoms): 191 s on 8 vCPUs (Intel Xeon).", "HSE06 band edges of the host in our DFT code (14 atoms): 157 s on 8 vCPUs (Intel Xeon).", "HSE06 relaxation, with a search for lower states, in our DFT code, 8 runs (70 atoms): 639 to 3,080 s each on 8 vCPUs (AMD EPYC, Intel Xeon).", "DD-RSH-CAM single point, with a search for lower states, in our DFT code, 2 runs (70 atoms): 620 to 1,552 s each on 8 vCPUs (AMD EPYC, Intel Xeon).", "DD-RSH-CAM relaxation, with a search for lower states, in our DFT code, 9 runs (70 atoms): 625 to 5,496 s each on 8 vCPUs (AMD EPYC, Intel Xeon).", "DD-RSH-CAM band edges of the host in our DFT code (14 atoms): 86 s on 16 vCPUs (AMD EPYC).", "DD-RSH-CAM relaxation of the host's own cell in our DFT code (14 atoms): 487 s on 8 vCPUs (Intel Xeon).", "DD-RSH-CAM band edges of the host in our DFT code (14 atoms): 159 s on 8 vCPUs (AMD EPYC).", "HSE06 single point of a reference in our DFT code, 2 runs (1 to 4 atoms): 27 to 67 s each on 8 vCPUs (AMD EPYC).", "r²SCAN single point, with a search for lower states, in our DFT code, 5 runs (70 atoms): 41 to 297 s each on 8 vCPUs (AMD EPYC, Intel Xeon).", "r²SCAN single point of a reference in our DFT code, 2 runs (1 to 4 atoms): 4 to 5 s each on 8 vCPUs (AMD EPYC)."]}